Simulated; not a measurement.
{"formula": "RbTbS2", "space_group": "R-3m", "property": "Seebeck coefficient against doping and temperature", "of": {"carriers": "electrons"}, "method": {"name": "Boltzmann equation at a constant relaxation time, on r²SCAN's bands with spin–orbit coupling and without rVV10", "program": "VASP 6.6.1 and BoltzTraP2 26.3.1", "known_error": "In our only tests with gaps over 1 eV in r²SCAN, on three oxides and TiCoSb, whose gaps reach 2.2 eV, it fell short of all 14 measured coefficients, typically by a third."}, "notes": ["The bands are VASP's, with its own PAW files, since our DFT code can't give spin–orbit coupling with the PAW files that we made to hold 4f in the core. So their gap without the coupling can differ from the ground state's.", "BoltzTraP2 interpolated the bands from 249 k-points that symmetry leaves distinct, and misses further points near the edges by about 1 meV.", "Each mass is that of one parabolic band with as many electrons and the same conductivity or Seebeck coefficient.", "The values without an axis are for grains of all orientations side by side.", "While one sign of carrier conducts, the coefficient depends on how the relaxation time changes with energy, and not on its length. The second set of values has scattering in proportion to the density of states, which in doped crystals missed measurements by more, nearly always falling short, and sometimes had the wrong sign.", "The highest power factor is sought among the dopings of 10¹⁷ to 10²¹ per cm³ that give the coefficient the carriers' own sign, and leave the Fermi level within 0.5 eV of the gap.", "Doping only moves the Fermi level in the static crystal's bands, which is crude at 10²¹ per cm³. Phonon drag and polarons are left out, and whether the crystal can be so doped or so heated isn't calculated.", "The remaining notes are on the crystal's structure and ground state.", "Tb is calculated as trivalent, with its 4f electrons held in the core, so their moment and levels are left out. Its PAW file is pslibrary's, regenerated with an added f projector that was set by agreement with VASP.", "The gap in r²SCAN+rVV10 is usually too narrow, but the 4f levels that are left out, above all Pr's and Tb's, can really lie inside a wide gap, and make the real one narrower still."], "structure": {"cell": {"a": 4.058, "c": 22.838}, "sites": [["Rb", "3a", 0, 0, 0], ["Tb", "3b", 0, 0, 0.5], ["S", "6c", 0, 0, 0.2315]], "relaxed_in": "r²SCAN+rVV10", "starting_structure": "a measured one from the Crystallography Open Database"}, "values": {"net_doping_per_cm3": [1e+18, 1e+19, 1e+20, 1e+21], "seebeck_coefficient_microvolt_per_K": {"300 K": [-531, -335, -153, -42], "600 K": [-622, -425, -233, -81], "900 K": [-677, -479, -284, -115]}, "seebeck_coefficient_with_scattering_by_density_of_states_microvolt_per_K": {"300 K": [-481, -286, -114, -22], "600 K": [-572, -374, -186, -45], "900 K": [-623, -425, -232, -70]}, "seebeck_coefficient_by_axis_microvolt_per_K": {"a": {"300 K": [-532, -335, -154, -43], "600 K": [-624, -426, -234, -84], "900 K": [-680, -482, -288, -120]}, "c": {"300 K": [-530, -333, -151, -37], "600 K": [-617, -420, -227, -70], "900 K": [-666, -467, -272, -95]}}, "conductivity_over_relaxation_time_1e18_per_ohm_m_s": {"300 K": [0.052, 0.52, 5.1, 46], "600 K": [0.05, 0.5, 4.9, 45], "900 K": [0.048, 0.48, 4.7, 44]}, "conductivity_over_relaxation_time_by_axis_1e18_per_ohm_m_s": {"a": {"300 K": [0.058, 0.57, 5.7, 53], "600 K": [0.056, 0.56, 5.5, 52], "900 K": [0.054, 0.54, 5.4, 51]}, "c": {"300 K": [0.041, 0.41, 4.0, 33], "600 K": [0.038, 0.38, 3.7, 32], "900 K": [0.035, 0.35, 3.5, 29]}}, "fermi_level_above_the_conduction_band_bottom_eV": {"300 K": [-0.1, -0.03, 0.05, 0.25], "600 K": [-0.25, -0.12, 0.01, 0.24], "900 K": [-0.42, -0.24, -0.05, 0.22]}, "conductivity_mass_in_electron_masses": {"300 K": [0.54, 0.54, 0.55, 0.61], "600 K": [0.56, 0.56, 0.57, 0.62], "900 K": [0.59, 0.59, 0.59, 0.64]}, "seebeck_mass_in_electron_masses": {"300 K": [1.3, 1.3, 1.3, 1.4], "600 K": [1.4, 1.4, 1.4, 1.4], "900 K": [1.4, 1.4, 1.4, 1.4]}, "highest_power_factor_over_relaxation_time_1e10_W_per_m_K2_s": {"300 K": 12, "600 K": 33, "900 K": 59}, "doping_at_that_power_factor_per_cm3": {"300 K": 1e+20, "600 K": 4e+20, "900 K": 7e+20}, "seebeck_coefficient_at_that_power_factor_microvolt_per_K": {"300 K": -130, "600 K": -134, "900 K": -138}, "gap_of_these_bands_eV": 2.59}, "ground_state": {"method": "r²SCAN+rVV10", "program": "our DFT code", "energy_above_hull_meV_per_atom": 0, "magnetic_order_without_4f_moments": "none"}, "notes_on_the_results": {"notes": ["The bands have a gap of 2.59 eV, against a gap of 2.65 eV without spin–orbit coupling. The 4f electrons of Tb are held in the core. That leaves out their moments, which would scatter the carriers, and their levels, which may lie in the gap and trap them.", "Within 0.3 eV of their bottom, the conduction bands have minima at the zone-boundary point k = (0, 0.5, 1) (3 valleys). Here k is in the reciprocal axes of the conventional cell. Valleys with a barrier of under 15 meV between them count as one."]}, "run_times": {"this_property": ["VASP, r²SCAN single point, 2 runs (4 atoms): 16 s (49 k-points, light settings) and 36 s (242 k-points) on 4 vCPUs (AMD EPYC).", "VASP, r²SCAN single point with band energies (4 atoms, 100 k-points, bands at 77 k-points): 61 s on 4 vCPUs (AMD EPYC).", "VASP, r²SCAN+SOC single point with band energies, 3 runs (4 atoms, 100 k-points): from 5.0 min (bands at 48 k-points) to 19 min (bands at 143 k-points) on 4 vCPUs (AMD EPYC), summing to 37 min.", "BoltzTraP2, band interpolation and Boltzmann transport (4 atoms, 4 bands, 249 irreducible k-points): 5 s on 4 vCPUs (Intel Xeon).", "BoltzTraP2, band interpolation and search for valleys (4 atoms, 4 bands, 249 irreducible k-points): 3 s on 4 vCPUs (Intel Xeon).", "Together these used 2.6 vCPU-hours."]}}